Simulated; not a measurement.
{"formula": "Sr2PdPt3Sb4", "space_group": "P-4m2", "property": "optical response and colour of a metal", "method": {"name": "r²SCAN", "program": "dft", "known_error": "In our tests on 21 metals, its reflectance near 633 nm missed the measured one by 4 percentage points in the median, but by 19 to 28 in copper, TiN and AuAl₂, and in an earlier test by 38 in VN."}, "notes": ["The spectrum is that of independent particles, without local fields or spin–orbit coupling. The free electrons' damping isn't calculated, but taken as 0.1 eV. The transitions between bands are smeared by 0.1 eV, and their lifetimes, which would smooth peaks and dips, are left out.", "A reflectance is a flat surface's at normal incidence, and the colour is that of its mirror reflection in daylight. They and ε are means over polarisations. The film is free-standing and has that mean ε, and the sunlight is AM1.5G. The sphere is far smaller than the wavelength, and a value for a range is a mean over photon energy.", "The lowest plasmon is taken as the first energy at which ε₁ rises through zero with an ε₂ under 2, or under 5 if that zero is sharp. The strongest peak of energy loss can lie far higher. Over 8 eV ε₁ often grazes zero, so the plasmon can be many eV wide, and another zero could have counted. Its energy hasn't been tested against measurement."], "structure": {"cell": {"a": 4.691, "c": 10.634}, "sites": [["Sr", "2g", 0, 0.5, 0.2402], ["Pd", "1a", 0, 0, 0], ["Pt", "1b", 0.5, 0.5, 0], ["Pt", "2g", 0, 0.5, 0.6243], ["Sb", "1c", 0.5, 0.5, 0.5], ["Sb", "1d", 0, 0, 0.5], ["Sb", "2g", 0, 0.5, 0.8729]], "relaxed_in": "r²SCAN", "starting_structure": "a calculated one from the Alexandria database"}, "values": {"unscreened_plasma_energy_of_free_electrons_eV": 4.06, "least_unscreened_plasma_energy_over_polarisations_eV": 3.01, "polarisation_of_plasmon_and_onset": "across c", "lowest_plasmon_eV": 13.65, "interband_onset_eV": null, "reflectance_percent": {"450 nm": 34, "550 nm": 43, "633 nm": 53, "650 nm": 55}, "permittivity_at_633_nm": {"ε1": -4.3, "ε2": 8.9}, "interband_ε2": {"0.5 eV": 64, "0.75 eV": 36, "1 eV": 26, "1.25 eV": 23, "1.5 eV": 18, "2 eV": 8.5, "3 eV": 8.4, "5 eV": 7.4}, "plasmonic_quality_−ε1/ε2_at_633_nm": 0.48, "colour_CIELAB": {"L*": 72, "a*": 5, "b*": 11, "C*": 12}, "sunlight_absorbed_by_an_opaque_piece_percent": 42, "daylight_through_a_10_nm_film_percent": 46, "width_of_hyperbolic_range_eV": 0.0, "absorption_of_a_small_sphere_in_water_um2_per_um3": {"400 to 700 nm": 25, "700 to 1350 nm": 6.6}, "mean_interband_ε2_from_800_to_2500_nm": 30}, "ground_state": {"method": "r²SCAN", "program": "dft", "energy_above_hull_meV_per_atom": 0, "magnetic_order": "none"}, "notes_on_the_results": {"notes": ["The free electrons' plasma energy is 4.06 eV (4.5 across c and 3.0 along c). The plasmon is given for light polarised across c, where the crystal conducts best. That polarisation's ε₁ first rises through zero at 2.27 eV, but with an ε₂ of 8.6 that is too damped to count as a plasmon. The lowest zero that is sharp, or has little loss, is the plasmon at 13.65 eV.", "For light polarised across c, the ε₂ of the transitions between bands is already over 1 at 0.3 eV, the lowest energy that is looked at, so no onset is given. A clear window, in which it stays under 1 just above the plasmon, is looked for only where the plasmon lies under 5 eV.", "At 633 nm, depending on the polarisation, it reflects 52% across c and 55% along c, a contrast of 3 points.", "Between 0.5 and 5 eV, a small sphere of it in water absorbs with its most prominent peak at 2.40 eV, where its cross-section for each volume is 30 μm² per μm³ and ε is −1.6 + 5.2i for the polarisation that absorbs most. By 5 eV that cross-section has risen further, to 52. The sphere's plasmon needs ε₁ near −3.5 and a small ε₂.", "From 6.37 eV to 7.57 eV, ε₁ is negative for one polarisation and positive for another, and that is the widest of several such stretches. But to count as hyperbolic it has to be larger in size than ε₂ in both, and no such range is 0.05 eV wide. Within that stretch it comes nearest at 7.38 eV, where ε is −1.1 + 5.5i across c and 1.1 + 5.7i along c."]}, "run_times": {"this_property": ["r²SCAN single point with independent-particle optics (10 atoms, 256 k-points, 128-point k-mesh for the optics, 174 bands, k·p interpolation between the k-points): 2.9 min on 4 vCPUs (AMD EPYC)."]}}